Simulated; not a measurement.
{"formula": "Li2DyTmSe4", "space_group": "P2/m", "property": "relaxed structure and formation energy", "method": {"name": "r²SCAN", "program": "our DFT code", "known_error": "On compounds of trivalent lanthanides with 4f in the core in our tests, it missed measured volumes by 1.5% and five formation enthalpies by 0.1 eV per atom on average. Its competing phases and elements may have used any of our builds. Put on one zero, their energies agreed within 0.13 meV per atom in nine of ten, but about one magnetic run in fifty ended in another state."}, "notes": ["A learned potential took the relaxation's first steps, and DFT finished it. No distortion of lower symmetry was looked for, except any that an order of spins or orbitals brings, so the crystal may be unstable against one.", "The hull is built from a list of measured and predicted phases of these elements, in the same method. Most of those were relaxed by a learned potential and then loosely by DFT, which in a few left the potential's cell as it was.", "A label such as Li1 counts that element's sites, in the structure's order.", "The formation energy is relative to bcc Li, hcp Dy (taken without spin, though weak 5d moments would lower that metal by about 20 meV per atom in r²SCAN with 4f frozen), hcp Tm (taken without spin, though weak 5d moments would lower that metal by about 25 meV per atom in r²SCAN with 4f frozen) and trigonal Se.", "Our list of phases has no other structure of this formula, so none was compared.", "Dy and Tm are calculated as trivalent, with their 4f electrons held in the core, so those moments and levels are left out. Their PAW files are pslibrary's, regenerated with an added f projector that was set by agreement with VASP.", "Holding 4f in the core leaves false steps in formation energy from one lanthanide to the next. The energy above the hull mostly cancels these steps. A frozen 4f shell overstates the lanthanides' contraction. In our r²SCAN tests against measured cells, insulators' volumes were typically 2% too large with Pr or Nd and 1 to 2% too small with Dy to Tm, against 0.5% too large with Y, La or Lu. Tm's empty 4f level may really lie below the conduction band, and narrow the gap.", "The gap in r²SCAN is usually too narrow, unless a real 4f level lies inside it."], "values": {"formation_energy_eV_per_atom": -1.961, "energy_above_hull_meV_per_atom": 1, "band_gap_eV": 2.01, "gap_is_direct": false, "least_direct_gap_eV": 2.02, "density_g_per_cm3": 6.03, "volume_Å3_per_atom": 22.75, "magnetic_order_without_4f_moments": "none", "dimensions_of_bonding": 3, "is_polar": false, "nearest_neighbours_Å": {"Li–Se": 2.82, "Tm–Se": 2.82, "Dy–Se": 2.84}, "neighbours": {"Li1": "6 Se at 2.85 Å [LiSe₆ octahedron]", "Li2": "6 Se at 2.82 Å [LiSe₆ octahedron]", "Dy": "6 Se (4 at 2.84 and 2 at 2.85 Å) [DySe₆ octahedron]", "Tm": "6 Se at 2.82 Å [TmSe₆ octahedron]", "Se1": "1 Tm at 2.82 Å, 3 Li (2 at 2.82 and 1 at 2.85 Å) and 2 Dy at 2.84 Å", "Se2": "3 Li (1 at 2.82 and 2 at 2.85 Å), 2 Tm at 2.82 Å and 1 Dy at 2.85 Å"}, "shortest_distances_of_other_pairs_Å": {"Li–Dy": 3.99, "Li–Tm": 3.99}, "lowest_mixture_of_other_formulas": [{"formula": "LiDySe2", "space_group": "R-3m", "share_of_atoms": 0.5, "formation_energy_eV_per_atom": -1.963, "structure_is_from": "the Materials Project"}, {"formula": "LiTmSe2", "space_group": "R-3m", "share_of_atoms": 0.5, "formation_energy_eV_per_atom": -1.961, "structure_is_by_analogy": true}], "energy_above_that_mixture_meV_per_atom": 1}, "structure": {"cell": {"a": 6.882, "b": 4.028, "c": 6.977, "beta": 109.75}, "sites": [["Li", "1a", 0, 0, 0], ["Li", "1f", 0, 0.5, 0.5], ["Dy", "1e", 0.5, 0.5, 0], ["Tm", "1g", 0.5, 0, 0.5], ["Se", "2m", 0.2494, 0, 0.7469], ["Se", "2n", 0.2509, 0.5, 0.2533]], "relaxed_in": "r²SCAN", "before_relaxation": {"source": "a calculated one from the Alexandria database", "space_group": "P2/m", "cell": {"a": 6.895, "b": 4.046, "c": 7.005, "beta": 109.76}, "sites": [["Li", "1a", 0, 0, 0], ["Li", "1f", 0, 0.5, 0.5], ["Dy", "1e", 0.5, 0.5, 0], ["Tm", "1g", 0.5, 0, 0.5], ["Se", "2m", 0.2475, 0, 0.7466], ["Se", "2n", 0.2489, 0.5, 0.2526]]}}, "notes_on_the_results": {"notes": ["Through its 6 Se, Li1 shares edges with 6 Li, 4 Dy and 2 Tm, and corners with 6 Tm. Through its 6 Se, Li2 shares edges with 6 Li, 2 Dy and 4 Tm, and corners with 6 Dy. Through its 6 Se, Dy shares edges with 6 Li, 2 Dy and 4 Tm, and corners with 6 Li. Through its 6 Se, Tm shares edges with 6 Li, 4 Dy and 2 Tm, and corners with 6 Li.", "No moments survive from a start with parallel spins.", "The band gap is indirect, from a point near k = (0, 0.05, 0) to the zone-boundary point k = (0.5, 0.5, −0.5). The least direct gap lies at Γ. Here k is in the reciprocal axes of the conventional cell."]}, "run_times": {"relaxation_and_ground_state": ["The learned potential PET-OMat, first guess at the structure, which DFT may not use (8 atoms): 7 s on 4 vCPUs (Intel Xeon).", "Our DFT code, r²SCAN single point, 2 runs (8 atoms): 16 s (54 k-points, spin-polarised) and 23 s (224 k-points) on 4 vCPUs (Intel Xeon).", "Our DFT code, r²SCAN relaxation (8 atoms, 54 k-points, 6 steps): 18 s on 4 vCPUs (Intel Xeon).", "Our DFT code, r²SCAN single point with band energies, 2 runs (8 atoms, 54 k-points): 11 s (bands at 25 k-points) and 22 s (bands at 124 k-points) on 4 vCPUs (Intel Xeon).", "Together these used 6.5 vCPU-minutes."]}}